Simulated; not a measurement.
{"layers_of": "CHC", "formula": "C2H", "series": "Only the coverage changes.", "face": "TiN(100)", "about": "Part of a network of reactions for the thermal atomic layer deposition of TiN on itself. The slab was cut from the crystal at rev-vdW-DF2's lattice (a = 4.230 Å), and is 6.4 Å thick, with its lowest 50% of atoms held and N and Ti outermost. In rev-vdW-DF2 it had the lowest surface energy of 6 endings with the film's own formula, of 6 low-index faces that aren't polar, each in its smallest cell. In rev-vdW-DF2's tests of this slab with Cl, CO and an adatom, a finer k-mesh than the energies' moved an energy of adsorption by up to 0.03 eV (1.4%), a wider cell (where the site was the same) by 0.010 eV (0.5%), and more held layers by 0.12 eV (6.2%), where the percentages are of those energies' mean size. Its low work function can bring the program's warning of density in the vacuum, but 7.5 Å more vacuum moved the energies of NH₃, NH₂ and Br by under 0.001 eV (0.1% of their binding). Vibrations are taken on a rigid slab, so by the reduced mass the stretch of a bond to one of its N, other than H's, can be a quarter or more too low.", "method": "Plane-wave PAW DFT in our DFT code. rev-vdW-DF2 made the structures and vibrations, from starts that learned potentials proposed, and r²SCAN+rVV10, optB88-vdW and RPBE are single points on those structures. optB88-vdW is close kin to rev-vdW-DF2, so their agreement shows little. RPBE has no dispersion, so it binds large fragments too weakly, to the slab and to each other. A star marks what is adsorbed. Energies are electronic, with no zero-point energy unless they say so. PET-MAD ran with D3 dispersion. The slab is Ti48N48, with its lowest 48 atoms held, in a cell of 1.07 nm² by 25 Å, with a dipole correction. Its k-mesh is 2×2 shifted for structures and 3×3 for energies, which are extrapolated from a Gaussian smearing of 0.2 eV. Each energy had a search for lower electronic states. rev-vdW-DF2's also tested for a magnet, and the other methods have spin only where it found one. Each layer is the lowest that was found with every copy whole and touching the slab, and with no atom of the slab over about 1.8 Å from its site. It has to repeat with the cell, so an order that doesn't fit is missed. Copies may not come within bonding distance, of about 1.25 single bonds, except by metal, Si or B atoms, or as bare P. Nothing here tests a layer against breaking up, or against a compound of the film.", "known_errors": ["Against 9 binding energies of H, O and small molecules on Ru, Rh and Ir, derived from measurements, the mean absolute error was 0.33 eV (29% of the mean size) in rev-vdW-DF2, 0.49 (43%) in r²SCAN+rVV10, 0.33 (29%) in optB88-vdW and 0.29 (25%) in RPBE. In rev-vdW-DF2, all of them were too strong. RPBE's error is mostly that of NH₃ and two alkanes, which it binds too weakly or not at all. In rev-vdW-DF2, 7 differences between them of over 0.2 eV (0.61 on average) were 25% off, and 100% had the right sign. So rev-vdW-DF2 missed our pass mark (0.2 eV and 25%, with differences under 50% off and 85% right in sign). Trends between faces are barely tested. No measured case had a halogen, a precursor or a large ligand, or was on Mo or a compound.", "Against the 7 densest layers seen in vacuum on Ru and Rh, the mean absolute error was 0.10 of a layer (17% of the mean size) in rev-vdW-DF2, 0.14 (23%) in r²SCAN+rVV10, 0.10 (17%) in optB88-vdW and 0.08 (14%) in RPBE. Ours end where one more molecule binds by under 30 kT, partly at assumed temperatures, and Cl's and Br's were 56% and 31% too dense in rev-vdW-DF2, though slow sticking may limit the measured ones. Against 2 measured falls of binding with coverage on Ru, the mean absolute error was 0.18 eV (41% of the mean size) in rev-vdW-DF2, 0.15 (34%) in r²SCAN+rVV10, 0.18 (40%) in optB88-vdW and 0.07 (16%) in RPBE. So rev-vdW-DF2 met our pass mark (20% in the layers, and 0.2 eV and 50% in the falls). No measured case was of a large ligand, or on Mo or a compound.", "For 42 random fragments and faces, a search twice as long from another seed differed by 0.010 eV a copy on average over 216 counts (4% of their mean change with coverage), and 0.24 at worst, where no atom of the slab had moved by over 0.8 Å. Where one had, it was 0.037 eV a copy on average over 69 counts (11% of their mean change with coverage), and 0.23 at worst.", "In 54 random cases with no spin in the narrower cells, VASP's r²SCAN+rVV10 gave the changes in a copy's mean energy with coverage within 0.011 eV of this program's on average (2.4% of their mean size), and 0.05 eV at worst."], "search": "At each count the learned potential PET-MAD began 80 to 96 relaxations, of ordered and random arrangements and of changes to the lowest. Another learned potential also ranked the lowest, with short anneals. DFT relaxed up to 6 of each count, and a lower one may exist.", "reaction": "2 CH4(g) → CHC* + 3.5 H2(g)", "how_to_read": "A further copy's energy is the mean for those added since the row before. Structures have z from the clean slab's highest atom. Distances between copies leave out H. Only the last listed copy vibrates, with everything else still, and it needn't be a typical one.", "clean_face_in_rev-vdW-DF2": {"sides_Å": [[10.78, 0.0], [-4.15, 9.96]], "repeats_of_its_smallest_cell": 12, "work_function_eV": 3.17, "highest_atoms_Å": "Ti 2.91 7.05 -2.17; Ti 5.40 5.39 -2.17; Ti 7.89 3.73 -2.17; Ti -1.24 6.22 -2.17; Ti 1.25 4.56 -2.17; Ti 3.74 2.90 -2.17; Ti 6.23 1.24 -2.17; Ti 4.57 9.54 -2.17; Ti -0.40 2.08 -2.17; Ti 2.08 0.42 -2.17; Ti 0.42 8.71 -2.17; Ti 7.06 7.88 -2.17; N 2.50 9.13 -2.15; N 4.99 7.47 -2.14; N 7.48 5.81 -2.15; N -1.65 8.30 -2.14; N 0.84 6.64 -2.14; N 3.33 4.98 -2.15; N 5.82 3.32 -2.14; N 8.31 1.66 -2.14; N -0.82 4.15 -2.15; N 1.67 2.49 -2.15; N 4.16 0.83 -2.15; N 0.01 0.00 -2.14; Ti 2.50 9.13 -0.15; Ti 4.99 7.47 -0.15; Ti 7.48 5.81 -0.15; Ti -1.65 8.30 -0.15; Ti 0.84 6.64 -0.15; Ti 3.33 4.98 -0.15; Ti 5.82 3.32 -0.15; Ti 8.31 1.66 -0.15; Ti -0.82 4.15 -0.15; Ti 1.67 2.49 -0.15; Ti 4.16 0.83 -0.15; Ti 0.01 0.00 -0.15; N 2.91 7.05 0.00; N 5.40 5.39 0.00; N 7.89 3.73 0.00; N -1.23 6.22 0.00; N 1.25 4.56 0.00; N 3.74 2.90 0.00; N 6.23 1.24 0.00; N 4.57 9.54 0.00; N -0.41 2.07 0.00; N 2.08 0.41 0.00; N 0.42 8.71 0.00; N 7.06 7.88 0.00"}, "layers": [{"copies": 1, "per_nm²": 0.9, "each_further_copy_eV": {"rev-vdW-DF2": 4.06, "r²SCAN+rVV10": 4.27, "optB88-vdW": 3.88, "RPBE": 4.33, "range": "0.45 eV, 11% of their mean size (0.39 eV without RPBE)", "signs": "agree"}, "in_rev-vdW-DF2": {"copies_by_their_bonds": {"C to 1 Ti": 1}, "bonds_to_the_slab_Å": {"C–Ti": "2.12"}, "mean_bader_charge_e": -0.67, "work_function_eV": 3.73, "largest_move_of_a_slab_atom_Å": 0.22, "the_last_copy's_wavenumbers_cm-1": "52 62 253 253 334 623 623 1954 3343", "structure_Å": "C 5.82 3.32 2.18; C 5.82 3.32 3.41; H 5.82 3.32 4.49"}}, {"copies": 4, "per_nm²": 3.7, "each_further_copy_eV": {"rev-vdW-DF2": 4.23, "r²SCAN+rVV10": 4.47, "optB88-vdW": 4.04, "RPBE": 4.65, "range": "0.61 eV, 14% of their mean size (0.43 eV without RPBE)", "signs": "agree"}, "mean_of_all_copies_eV": {"rev-vdW-DF2": 4.19, "r²SCAN+rVV10": 4.42, "optB88-vdW": 4.0, "RPBE": 4.57}, "in_rev-vdW-DF2": {"copies_by_their_bonds": {"C to 1 Ti": 3, "C to 1 Ti; C to 2 Ti": 1}, "bonds_to_the_slab_Å": {"C–Ti": "2.08 to 2.53"}, "to_the_nearest_other_copy_Å": "3.67 to 4.20", "mean_bader_charge_e": -0.6, "work_function_eV": 4.45, "largest_move_of_a_slab_atom_Å": 0.25, "the_last_copy_is_bonded": "C to 1 Ti", "the_last_copy's_wavenumbers_cm-1": "58 65 238 243 355 640 642 1962 3349", "structure_Å": "C 4.29 6.42 1.88; C 3.67 5.49 2.42; H 3.18 4.76 3.05; C 8.25 1.66 2.17; C 8.21 1.66 3.39; H 8.19 1.65 4.47; C 1.63 2.44 2.18; C 1.57 2.34 3.40; H 1.50 2.23 4.47; C -1.63 8.25 2.17; C -1.61 8.21 3.39; H -1.61 8.18 4.47"}}, {"copies": 6, "per_nm²": 5.6, "mean_of_all_copies_eV": {"rev-vdW-DF2": 4.23, "r²SCAN+rVV10": 4.47, "optB88-vdW": 4.08, "RPBE": 4.81}, "in_rev-vdW-DF2": {"copies_by_their_bonds": {"C to 1 Ti; C to 2 Ti": 4, "C to 1 N and 3 Ti; C to 1 Ti": 1, "C to 1 Ti": 1}, "bonds_to_the_slab_Å": {"C–N": "1.45", "C–Ti": "2.10 to 2.63"}, "to_the_nearest_other_copy_Å": "2.65 to 3.32", "mean_bader_charge_e": -0.57, "work_function_eV": 4.51, "largest_move_of_a_slab_atom_Å": 0.84, "the_last_copy_is_bonded": "C to 1 Ti; C to 2 Ti", "the_last_copy's_wavenumbers_cm-1": "139 207 294 326 428 660 699 1877 3234", "structure_Å": "C 4.72 1.83 2.00; C 4.00 0.93 2.47; H 3.37 0.23 2.98; C -0.65 7.55 1.88; C 0.25 6.91 2.46; H 0.93 6.46 3.16; C 5.19 5.65 1.26; C 5.25 4.58 2.12; H 5.07 4.68 3.19; C 3.81 8.26 1.91; C 2.87 8.88 2.43; H 2.15 9.40 3.05; C 6.87 9.93 2.17; C 7.08 9.87 3.38; H 7.24 9.80 4.44; C 7.30 2.43 2.02; C 8.30 1.85 2.46; H 9.13 1.34 2.95"}}, {"copies": 8, "per_nm²": 7.5, "mean_of_all_copies_eV": {"rev-vdW-DF2": 4.32, "r²SCAN+rVV10": 4.56, "optB88-vdW": 4.15, "RPBE": 4.91}, "in_rev-vdW-DF2": {"copies_by_their_bonds": {"C to 1 Ti; C to 2 Ti": 5, "C to 1 Ti": 2, "C to 1 N and 3 Ti; C to 2 Ti": 1}, "bonds_to_the_slab_Å": {"C–N": "1.44", "C–Ti": "2.07 to 2.66"}, "to_the_nearest_other_copy_Å": "2.62 to 3.30", "mean_bader_charge_e": -0.55, "work_function_eV": 4.22, "largest_move_of_a_slab_atom_Å": 0.85, "the_last_copy_is_bonded": "C to 1 Ti; C to 2 Ti", "the_last_copy's_wavenumbers_cm-1": "165 214 293 311 461 606 653 1863 3291", "structure_Å": "C 4.54 1.48 1.99; C 4.97 2.18 2.92; H 5.24 2.68 3.83; C -1.53 8.21 2.16; C -1.43 8.13 3.38; H -1.37 8.09 4.45; C 5.62 5.75 1.26; C 6.24 4.81 2.04; H 6.61 5.03 3.04; C -0.78 4.42 2.09; C -0.77 4.75 3.28; H -0.76 5.02 4.31; C 3.80 8.22 1.92; C 2.83 8.79 2.45; H 2.06 9.26 3.04; C 7.27 10.83 1.92; C 7.81 11.61 2.72; H 8.16 12.09 3.62; C 7.42 2.32 1.98; C 8.37 1.69 2.47; H 9.17 1.22 3.00; C 2.41 3.84 1.95; C 2.90 4.88 2.43; H 3.25 5.72 3.00"}}, {"copies": 10, "per_nm²": 9.3, "mean_of_all_copies_eV": {"rev-vdW-DF2": 4.45, "r²SCAN+rVV10": 4.71, "optB88-vdW": 4.3, "RPBE": 5.13}, "in_rev-vdW-DF2": {"copies_by_their_bonds": {"C to 1 Ti; C to 2 Ti": 7, "C to 1 N and 4 Ti; C to 2 Ti": 2, "C to 1 Ti": 1}, "bonds_to_the_slab_Å": {"C–N": "1.45", "C–Ti": "2.06 to 2.67"}, "to_the_nearest_other_copy_Å": "2.41 to 2.92", "mean_bader_charge_e": -0.53, "work_function_eV": 3.92, "largest_move_of_a_slab_atom_Å": 0.86, "the_last_copy_is_bonded": "C to 1 Ti; C to 2 Ti", "the_last_copy's_wavenumbers_cm-1": "162 181 301 355 408 620 711 1883 3336", "structure_Å": "C 0.38 3.31 1.89; C -0.53 3.98 2.40; H -1.22 4.55 2.99; C 5.46 5.74 1.31; C 6.14 4.78 2.06; H 6.38 4.95 3.11; C 2.08 0.76 1.26; C 2.72 -0.18 2.04; H 2.93 0.01 3.10; C 3.53 8.30 1.90; C 2.63 9.01 2.39; H 1.93 9.60 2.96; C 6.19 9.18 1.96; C 5.75 8.40 2.82; H 5.49 7.80 3.67; C -2.66 6.57 2.03; C -2.30 7.32 2.95; H -2.05 7.82 3.87; C 7.50 2.35 1.96; C 8.43 1.71 2.47; H 9.19 1.16 2.99; C -0.01 7.37 1.95; C 0.90 6.74 2.49; H 1.66 6.19 3.01; C 3.03 4.55 2.16; C 2.89 4.20 3.33; H 2.73 3.87 4.34; C 4.77 1.62 2.04; C 5.16 2.37 2.94; H 5.43 2.86 3.86"}}, {"copies": 11, "per_nm²": 10.2, "mean_of_all_copies_eV": {"rev-vdW-DF2": 4.61, "r²SCAN+rVV10": 4.89, "optB88-vdW": 4.45, "RPBE": 5.27}, "in_rev-vdW-DF2": {"copies_by_their_bonds": {"C to 1 Ti; C to 2 Ti": 6, "C to 1 Ti": 4, "C to 1 N and 3 Ti; C to 1 Ti": 1}, "bonds_to_the_slab_Å": {"C–N": "1.42", "C–Ti": "2.08 to 2.56"}, "to_the_nearest_other_copy_Å": "2.40 to 2.94", "mean_bader_charge_e": -0.5, "work_function_eV": 3.8, "largest_move_of_a_slab_atom_Å": 0.79, "the_last_copy_is_bonded": "C to 1 N and 3 Ti; C to 1 Ti", "the_last_copy's_wavenumbers_cm-1": "225 370 433 523 698 789 1036 1291 3104", "structure_Å": "C 3.71 1.29 2.28; C 3.45 1.49 3.47; H 3.22 1.70 4.49; C 0.87 6.32 2.34; C 0.99 6.35 3.56; H 1.13 6.32 4.62; C -1.74 4.99 2.06; C -2.12 5.90 2.81; H -2.27 6.61 3.61; C 0.34 -0.04 2.13; C 0.71 -0.02 3.30; H 1.00 0.03 4.33; C 6.48 6.68 2.16; C 5.88 7.40 2.98; H 5.45 7.95 3.79; C 3.70 8.37 2.03; C 2.76 8.94 2.61; H 2.05 9.36 3.29; C 0.82 3.01 1.85; C 0.05 3.44 2.72; H -0.44 3.66 3.65; C 6.51 4.30 1.88; C 5.96 3.35 2.44; H 5.50 2.57 3.01; C 3.92 5.92 1.89; C 3.38 4.92 2.38; H 2.94 4.07 2.88; C 8.36 1.68 2.14; C 8.38 1.63 3.37; H 8.40 1.58 4.44; C 0.65 8.82 1.14; C -0.55 8.58 1.80; H -0.62 8.62 2.89"}}, {"copies": 12, "per_nm²": 11.2, "each_further_copy_eV": {"rev-vdW-DF2": 8.32, "r²SCAN+rVV10": 8.85, "optB88-vdW": 7.72, "RPBE": 8.76, "range": "1.13 eV, 13% of their mean size (1.13 eV without RPBE)", "signs": "agree"}, "mean_of_all_copies_eV": {"rev-vdW-DF2": 4.92, "r²SCAN+rVV10": 5.22, "optB88-vdW": 4.72, "RPBE": 5.56}, "in_rev-vdW-DF2": {"copies_by_their_bonds": {"C to 1 Ti": 12}, "bonds_to_the_slab_Å": {"C–Ti": "2.04"}, "to_the_nearest_other_copy_Å": "2.78 to 2.79", "mean_bader_charge_e": -0.43, "work_function_eV": 3.46, "largest_move_of_a_slab_atom_Å": 0.26, "the_last_copy's_wavenumbers_cm-1": "125 185 244 257 361 596 620 1930 3358", "structure_Å": "C 6.13 3.11 2.12; C 6.51 2.86 3.26; H 6.79 2.67 4.28; C -1.34 8.09 2.12; C -0.96 7.84 3.26; H -0.68 7.65 4.28; C 4.67 7.68 2.12; C 4.30 7.93 3.26; H 4.03 8.13 4.28; C 8.62 1.45 2.12; C 9.00 1.21 3.26; H 9.29 1.03 4.28; C 1.16 6.43 2.12; C 1.54 6.19 3.26; H 1.82 6.01 4.28; C 0.32 -0.21 2.12; C 0.70 -0.46 3.26; H 0.98 -0.65 4.28; C 3.64 4.77 2.12; C 4.02 4.52 3.26; H 4.30 4.33 4.28; C 1.36 2.70 2.12; C 0.98 2.96 3.26; H 0.71 3.15 4.28; C 2.19 9.34 2.12; C 1.81 9.59 3.26; H 1.53 9.78 4.28; C 3.84 1.04 2.12; C 3.46 1.29 3.26; H 3.18 1.47 4.28; C -1.13 4.36 2.12; C -1.51 4.62 3.26; H -1.78 4.81 4.28; C 7.16 6.02 2.12; C 6.78 6.26 3.26; H 6.50 6.45 4.28"}}], "denser_layers": "With 13 copies PET-MAD's relaxations left no such layer: two copies came within bonding distance (32 starts). DFT didn't try that count. Beyond 11 in the cell further copies bind over 3.5 eV more weakly than a lone one in rev-vdW-DF2, so those rows are forced packings. A real layer may saturate well before that, or take up more by rebuilding the face further.", "lower_structures": ["In rev-vdW-DF2, with 11 in the cell, a start in which two copies came within bonding distance ended 7.16 eV a cell lower, so that layer is at best metastable.", "In rev-vdW-DF2, with 12 in the cell, a start in which two copies came within bonding distance ended 11.03 eV a cell lower, so that layer is at best metastable."], "whether_the_methods_agree_on_further_copies": {"margin_eV": 0.05, "on_each_member's_sign": {"agree": 3, "disagree": 0}, "on_each_pair's_order": {"agree": 3, "disagree": 0}}, "doubts": ["Some of these results are doubtful; see the notes after them."], "notes_on_the_results": {"doubts": ["With 11 in the cell, the vibrating copy is bonded to a light atom of the slab, which is held still. By the reduced mass that can put the bond's stretch a quarter or more too low.", "With 6, 8, 10 in the cell, atoms of the slab move by up to 0.9 Å, which the listed structures don't show. So those energies include a lifting of atoms or a rebuilding of the face, which wasn't searched for itself. They can lie several eV a cell above the lowest, so no further copy's energy is listed between such a row and the next."]}, "run_times": ["a search for a fragment's layers with the learned potential PET-MAD (138 atoms): 2,957 s on 16 vCPUs (AMD EPYC).", "anneals by molecular dynamics, and relaxations with a learned potential, and not DFT, 7 runs (99 to 132 atoms): 91 to 169 s each on one shared H100.", "relaxations with a learned potential, and not DFT, 7 runs (99 to 132 atoms): 2 to 4 s each on one shared H100.", "rev-vdW-DF2 relaxation of a slab in our DFT code, 30 runs (96 to 132 atoms): 54 to 1,146 s each on 16 vCPUs (AMD EPYC, Intel Xeon).", "rev-vdW-DF2 single point on a slab in our DFT code, with a search for lower electronic states, 9 runs (96 to 132 atoms): 53 to 1,203 s each on 16 vCPUs (AMD EPYC, Intel Xeon).", "r²SCAN+rVV10 single point on a slab in our DFT code, with a search for lower electronic states, 8 runs (96 to 132 atoms): 141 to 587 s each on 16 vCPUs (AMD EPYC, Intel Xeon).", "optB88-vdW single point on a slab in our DFT code, with a search for lower electronic states, 8 runs (96 to 132 atoms): 53 to 193 s each on 16 vCPUs (AMD EPYC, Intel Xeon).", "RPBE single point on a slab in our DFT code, with a search for lower electronic states, 8 runs (96 to 132 atoms): 49 to 152 s each on 16 vCPUs (AMD EPYC, Intel Xeon).", "rev-vdW-DF2 force constants of an adsorbate by finite differences in our DFT code, 7 runs (99 to 132 atoms): 274 to 623 s each on 16 vCPUs (AMD EPYC)."]}